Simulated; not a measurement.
{"formula": "Ag2In2Se3S", "space_group": "C2", "property": "doping limits", "method": {"name": "r²SCAN+rVV10 supercells of the charged native defects, at one k-point, corrected for their size, and set against HSE06's band edges", "program": "VASP 6.6.1, with our DFT code for the band edges and the permittivity, and pydefect 0.10.1 for the correction", "known_error": "Where two crystals' limits differed by 0.75 eV or more, the one with the lower value had reached the higher measured carrier density in 26 of 26 p-type pairs, mostly against three oxides, and 36 of 47 n-type ones, and in wide gaps the limits can be too hopeful by 0.7 eV or more."}, "notes": ["The limits are from vacancies of Ag, In, Se and S; interstitial Ag, In, Se and S; the antisites S on Ag, S on In, Se on Ag, Se on In, Ag on S, Ag on Se, In on S, In on Se, In on Ag and Ag on In. Net charges are in brackets, with any spin. With its electrons paired, each is taken at its usual charges, or, if it has none, at growing charges of both signs, up to one that is too great for it, and beyond 4 only as far as its ions' full charges lead. Unpaired electrons are tried where one of those states has a level for them. A listed state needn't be the defect's stable one anywhere in the gap, and at a high charge may include carriers that the host traps beside it. The supercell has 48 atoms, and its images lie 11.3 Å apart. There, at one mean-value k-point, away from Γ, VASP relaxed 106 defect structures with PBEsol, and then, with r²SCAN+rVV10, each defect's best at each charge that it held. A relaxation stops, often at its first step in the second functional, once it is predicted to gain under 4 meV more in the first or 8 meV in the second, and that gain is counted. One that runs out of steps may have up to 50 meV left. The size correction (after Kumagai and Oba) uses a static permittivity of 10.5 to 11.5 by axis.", "A limit is the Fermi level at which the first of these native defects costs nothing, and says nothing of whether a dopant dissolves or is shallow.", "The remaining notes are on the crystal's structure and ground state.", "r²SCAN+rVV10 puts Cu's and Ag's filled d levels too high, so such a compound's gap is typically 0.6 to 1.1 eV too narrow, and can close."], "structure": {"cell": {"a": 13.032, "b": 6.131, "c": 5.966, "beta": 117.44}, "sites": [["Ag", "4c", 0.1118, 0, 0.8065], ["In", "4c", 0.1266, 0.5084, 0.3721], ["Se", "2a", 0, 0.7637, 0], ["Se", "4c", 0.2403, 0.2386, 0.2365], ["S", "2b", 0, 0.292, 0.5]], "relaxed_in": "r²SCAN+rVV10", "starting_structure": "a calculated one, made by putting other elements into a structure from the Materials Project or the Crystallography Open Database and relaxing it with the learned potential PET-OMat"}, "values": {"host_band_gap_eV": 1.17, "p_type_limit_above_valence_band_eV": 0.09, "n_type_limit_below_conduction_band_eV": -0.13, "growth_for_these_limits": "the best for each doping"}, "ground_state": {"method": "r²SCAN+rVV10", "program": "our DFT code", "energy_above_hull_meV_per_atom": 2, "magnetic_order": "none"}, "notes_on_the_results": {"notes": ["Aligned by the mean electrostatic potential, HSE06's valence-band top lies 0.36 eV below r²SCAN+rVV10's, and its conduction-band bottom 0.22 eV above r²SCAN+rVV10's, whose gap is 0.58 eV with the supercell's settings. The chemical potentials are bounded by the crystal's competing phases, calculated in our DFT code with r²SCAN+rVV10 at 0 K. Any lower form of its own formula is ignored. These energies put the crystal 2 meV per atom above its competing phases of other formulas, which is within the functional's error, so it is taken as level with them, which narrows the chemical potentials' range or fixes them.", "p-type limit: 0.09 eV, counted from the valence-band top into the gap. With the Fermi level there, In on Ag (2+) costs nothing. By HSE06's edges that is too near the edge to tell whether p-type doping is hindered. This is with chemical potentials, counted from the elements at 0 K, of −0.16 eV for Ag, −1.73 eV for In, −0.05 eV for Se and −0.18 eV for S, in equilibrium with solid Ag₂Se from the Materials Project, solid AgIn₅S₈ from the Materials Project, solid AgInSe₂ from the Materials Project and solid AgSe₂ (structure by analogy). The limit depends on how stable solid AgSe₂ really is, for which only a predicted structure was used.", "In that growth, with the Fermi level at the valence-band top, the formation energies, in the order in which the donors would pin it, are −0.18 eV for In on Ag (2+), 0.20 eV for interstitial Ag (+), 1.55 eV for interstitial In (3+), 1.42 eV for the S vacancy (2+), 2.33 eV for Ag on Se (3+), 1.59 eV for the Se vacancy (2+), 2.77 eV for In on S (3+), 1.85 eV for interstitial In (2+, spin 1/2), 2.84 eV for In on Se (3+), 1.10 eV for Se on Ag (+), 1.22 eV for In on Ag (+, spin 1/2), 2.61 eV for Ag on Se (2+, spin 1/2), 1.34 eV for Se on In (+), 1.47 eV for S on Ag (+), 3.12 eV for In on Se (2+, spin 1/2), 1.66 eV for Ag on Se (+), 3.47 eV for In on S (2+, spin 1/2), 1.83 eV for Ag on S (+), 2.14 eV for S on In (+), 2.38 eV for interstitial In (+), 3.19 eV for In on Se (+) and 3.26 eV for In on S (+). Where a defect costs more at a greater charge, by these energies it never takes that charge with the Fermi level in the gap. In on Ag (2+) has 1 S at 2.52 Å and 3 Se at 2.63 Å, where Ag had 1 S at 2.49 Å and 3 Se at 2.61 to 2.75 Å, and lies 0.3 Å off the site.", "n-type limit: −0.13 eV, counted from the conduction-band bottom into the gap, and so inside the band. Only with the Fermi level there would the Ag vacancy (−) cost nothing. By HSE06's edges that is too near the edge to tell whether n-type doping is hindered. This is with chemical potentials, counted from the elements at 0 K, of 0.00 eV for Ag, −1.25 eV for In, −0.37 eV for Se and −0.50 eV for S, in equilibrium with elemental Ag, solid Ag₂Se from the Materials Project, solid AgIn₅S₈ from the Materials Project and solid AgInSe₂ from the Materials Project.", "In that growth, with the Fermi level at the conduction-band bottom, the formation energies, in the order in which the acceptors would pin it, are 0.13 eV for the Ag vacancy (−), 0.73 eV for Ag on In (2−), 1.89 eV for the In vacancy (3−), 1.92 eV for the S vacancy (2−), 2.16 eV for the In vacancy (2−, spin 1/2), 2.33 eV for the Se vacancy (2−), 2.58 eV for interstitial S (2−), 1.30 eV for Ag on In (−, spin 1/2), 2.83 eV for interstitial Se (2−), 4.25 eV for Ag on S (3−), 1.54 eV for the S vacancy (−, spin 1/2), 3.47 eV for Ag on S (2−, spin 1/2), 1.84 eV for the Se vacancy (−, spin 1/2), 5.98 eV for In on Se (3−), 2.16 eV for interstitial S (−, spin 1/2), 2.20 eV for Ag on Se (−), 2.33 eV for Ag on S (−), 4.77 eV for In on Se (2−, spin 1/2), 2.47 eV for interstitial Se (−, spin 1/2), 3.55 eV for In on Se (−) and 3.56 eV for In on S (−). Where a defect costs more at a greater charge, by these energies it never takes that charge with the Fermi level in the gap. For In on S (3−) and In on S (2−) there is only a rough estimate from PBEsol, by which each would pin the Fermi level later. Around the Ag vacancy (−), its nearest S (at first 2.49 Å away) moves about 0.2 Å inwards, and its 3 nearest Se (at first 2.61 to 2.75 Å away) move about 0.25 Å inwards.", "S on Ag (3+), S on Ag (2+), S on In (3+), S on In (2+), Se on Ag (3+), Se on Ag (2+), Se on In (3+), Se on In (2+), Ag on S (3+), Ag on S (2+), In on S (5+), In on S (4+), In on Se (5+) and In on Se (4+) are left out, since each doesn't hold that charge here, and takes electrons from the valence band or from distant atoms. Ag on Se (3−) and Ag on Se (2−) are left out, since each doesn't hold that charge here, and gives electrons to the conduction band or to distant atoms. Whether a defect holds a charge was tested only in PBEsol or r²SCAN, so a state that is left out might be held with the Fermi level between r²SCAN's band edge and HSE06's. Both limits lie beyond r²SCAN's own band edges, so such a state could pin the Fermi level sooner. A hole or an electron in a wide orbital that is made of a band's own states is taken to move with that band's edge from r²SCAN to HSE06. The formation energies above include that change, which is 0.36 eV for Ag on Se (2+, spin 1/2), 0.36 eV for In on S (2+, spin 1/2), 0.22 eV for In on Ag (+, spin 1/2), 0.36 eV for the In vacancy (2−, spin 1/2), 0.22 eV for Ag on S (2−, spin 1/2), 0.36 eV for Ag on In (−, spin 1/2), 0.44 eV for In on Se (3−) and 0.22 eV for In on Se (2−, spin 1/2)."]}, "run_times": {"this_property": ["Our DFT code, r²SCAN single point, 2 runs (8 atoms): 6 s (50 k-points) and 24 s (200 k-points) on 4 vCPUs (AMD EPYC).", "Our DFT code, r²SCAN single point with band energies (8 atoms, 135 k-points, bands at 179 k-points): 15 s on 16 vCPUs (AMD EPYC).", "Our DFT code, r²SCAN single point with band energies, 2 runs (8 atoms): 18 s (135 k-points, bands at 5 k-points) and 23 s (5×5×5 k-mesh, bands at 4 k-points) on 4 vCPUs (AMD EPYC).", "Our DFT code, HSE06 single point (8 atoms, 75 k-points): 78 s on 16 vCPUs (AMD EPYC).", "Our DFT code, r²SCAN DFPT Γ-point phonons, permittivity and Born charges with their ground state (8 atoms, 200 k-points, further k-points of its own for the field's response): 2.3 min on 16 vCPUs (AMD EPYC).", "pydefect, finite-size charge corrections, 151 runs: 2 to 4 s each on 4 vCPUs, summing to 6.3 min.", "Its runs, timed or not, include those on the perfect crystal, and any on an element, but not those behind its hull of competing phases."]}}